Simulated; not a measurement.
{"material": "amorphous SiO₂/largely crystalline HfO₂ with an oxide layer of 75% Al and 25% Zr", "family": "dipole layers between amorphous silica and largely crystalline hafnia", "design": {"dopant": "Al", "codopant": "Zr", "share": 25}, "added_cations_1e14_per_cm2": {"Al": 5.44, "Zr": 1.81}, "method": "Learned potentials made this structure. NEP89 quenched the two films, and PET-MAD relaxed them, and then, with every mass set to 25 u, melted the middle of the stack at 5000 K, held it at 3200 K for 4.5 ps, cooled it to 1400 K in 9 ps and then to 100 K, and relaxed it. r²SCAN at 500 eV (PAW, Γ point, dipole correction) then relaxed it for up to 12 steps, towards 0.12 eV/Å. Atoms tagged 0 stayed where the potentials put them, and those tagged 2 moved as one body. The undoped stacks' and crystalline oxides' values were calculated beforehand in the DFT code, with the same PAW files. A threshold shift is the vacuum step of a blank, which is the same stack with a layer of HfO₂, less this stack's.", "check_against_measurements": "This method missed its check: for six elements, differences between mean shifts were 0.32 V off, where 0.25 was allowed and predicting no change gives 0.44. That supports a large change's direction, and not its size. The other quantities are unchecked. Measured with Al alone, in other stacks: +40 mV for each 10¹⁴/cm² (Suarez-Segovia et al., IEEE Electron Device Letters), and +0.12 V for 0.56 nm of its oxide (Zheng et al., IEEE Transactions on Electron Devices, 2022). No measured shift was compared for Zr.", "limits": "There is no silicon channel, gate metal or fixed charge, and the layer was put at the interface by hand. The potentials have no explicit long-range electrostatics. PET-MAD's energies favour large dipoles more than r²SCAN's do, so it probably exaggerates differences between layers. The slab's free faces can set its gap. The melt's height is fixed by an assumed volume for each oxide, which the added thickness mostly repeats.", "note": "This is one small glass. Its step scatters from glass to glass by 0.6 to 1.2 V, depending on the layer, so only the mean of many is a prediction. A state's shares are as the DFT code divides it among the atoms, and another division would give other shares.", "zero_of_the_shifts": "The blank only adds HfO₂ to HfO₂, which should shift nothing, yet its vacuum step lies 0.26 ± 0.05 V from that of the stack with no layer, for an unknown cause. So the zero of these shifts is unsure by about that much, and those from the blank were mostly more negative than the measured ones.", "threshold_shift_of_all_cells_V": {"mean": 0.137, "standard_error": 0.077, "cells": 126, "mean_from_the_stack_with_no_layer": 0.397}, "r2SCAN": {"vacuum_step_hafnia_less_silica_eV": -1.28, "slab_gap_eV": 3.596, "highest_filled_state_shares": {"O": 0.96, "Si": 0.0, "Hf": 0.04, "Al": 0.0, "Zr": 0.0}, "lowest_empty_state_shares": {"O": 0.35, "Si": 0.01, "Hf": 0.08, "Al": 0.02, "Zr": 0.55}, "threshold_shift_V": -0.01, "largest_force_left_eV_per_angstrom": 0.103, "dopants": {"Al": {"effective_coordination_number": 4.17, "oxygen_bond_angstrom": 1.79, "share_of_its_oxygens_on_Si": 0.6, "share_of_its_oxygens_on_Hf": 0.55}, "Zr": {"effective_coordination_number": 4.39, "oxygen_bond_angstrom": 2.034, "share_of_its_oxygens_on_Si": 0.2, "share_of_its_oxygens_on_Hf": 1.0}}, "Si_O_Si_bridges": 40, "oxygens_on_one_Si": 17, "O_O_bonds": 0}, "structure_from_the_learned_potentials": {"cell_angstrom": [10.5, 10.5, 29.0], "elements": "O Si O Si O O O Si Si Si Si O O O O O O O Si O O O O O O O O Si Si O O O Si Si Si Si O O O O O Si O Si Si O O Si O O O Si Si Si O O Si O O O O O O O O O O Si Si O O Si O O O Hf Hf O O O O Hf Hf O O Hf O O O Hf Hf O Hf O O O O O O Hf Hf Hf O Hf Hf O O O O O O O O O Hf Hf Hf O O O O Hf Hf O O O Hf O O Hf O Hf Hf O Hf O O O O Hf O O O O O O Al Zr O O O O Al O O O Al O O O O Al Al Al Zr", "tags": "000111001000100001110011001000101100001100001110000111111100111110111110122111221122221221111121112222111211111111122221222222111121212122122222111111111111111111111", "positions_angstrom": [[5.39, 8.342, 6.007], [2.246, 3.444, 6.091], [2.34, 6.485, 8.075], [3.524, 8.91, 11.141], [8.886, 2.297, 9.727], [7.035, 6.583, 12.254], [1.194, 2.421, 5.373], [0.856, 8.887, 6.589], [8.288, 3.829, 9.976], [4.861, 2.137, 6.705], [2.404, 6.354, 6.446], [0.125, 1.775, 7.698], [7.766, 0.174, 10.744], [1.341, 10.381, 6.152], [5.27, 7.155, 8.322], [6.27, 3.005, 6.717], [5.158, 4.375, 8.566], [1.227, 4.675, 11.672], [1.742, 1.027, 11.276], [0.603, 3.372, 13.947], [3.773, 2.955, 5.798], [7.704, 4.504, 8.601], [9.204, 8.659, 12.09], [7.394, 6.418, 16.647], [3.962, 6.274, 6.077], [1.108, 8.76, 8.187], [2.435, 8.003, 10.357], [6.443, 4.4, 7.57], [5.823, 9.786, 6.62], [7.312, 9.922, 6.032], [7.052, 3.704, 11.012], [1.628, 7.661, 5.851], [8.385, 0.609, 15.181], [3.718, 4.206, 15.122], [0.986, 2.712, 8.678], [5.941, 8.342, 9.178], [6.418, 5.698, 6.578], [5.719, 9.681, 8.249], [2.919, 10.416, 11.227], [0.444, 9.451, 14.027], [4.353, 1.982, 8.256], [0.433, 1.247, 6.195], [5.031, 0.62, 6.147], [8.786, 10.09, 6.584], [10.009, 9.838, 12.789], [4.918, 8.762, 10.386], [3.896, 8.447, 12.687], [1.553, 7.498, 9.088], [9.752, 8.802, 6.321], [9.444, 0.815, 5.732], [1.853, 4.984, 5.756], [1.735, 3.653, 12.85], [0.201, 5.076, 10.461], [5.189, 8.716, 13.642], [0.347, 0.327, 11.792], [2.211, 2.222, 12.278], [5.909, 3.124, 11.95], [4.735, 2.827, 10.842], [0.121, 3.906, 9.325], [8.699, 10.322, 8.2], [7.336, 8.036, 9.857], [5.558, 8.442, 17.037], [2.954, 4.399, 13.688], [0.451, 6.541, 9.826], [1.568, 1.746, 9.84], [2.088, 3.343, 7.69], [9.151, 4.905, 10.873], [7.996, 0.958, 9.35], [5.243, 2.802, 9.286], [6.59, 1.82, 9.122], [5.624, 4.149, 13.183], [5.295, 6.881, 6.72], [5.278, 5.971, 17.994], [7.733, 0.583, 23.623], [7.404, 9.333, 21.81], [7.228, 5.165, 18.455], [6.615, 3.115, 15.102], [0.882, 7.573, 19.966], [10.173, 0.588, 23.572], [4.876, 9.34, 21.613], [8.679, 0.266, 13.504], [2.195, 3.907, 18.31], [1.042, 4.083, 22.098], [2.482, 4.082, 23.625], [4.923, 7.588, 23.572], [8.878, 5.833, 23.198], [7.558, 4.912, 14.534], [7.732, 4.083, 23.627], [2.155, 2.333, 21.81], [10.014, 2.329, 19.451], [8.671, 8.311, 17.377], [0.556, 2.63, 17.72], [0.056, 2.601, 15.676], [8.262, 1.676, 18.846], [2.483, 0.582, 23.624], [1.809, 1.204, 15.547], [5.396, 0.484, 17.462], [0.858, 0.593, 19.859], [7.405, 2.335, 21.811], [3.627, 5.833, 23.199], [3.628, 9.332, 23.198], [6.292, 4.085, 22.1], [0.845, 3.984, 19.947], [10.289, 5.832, 19.542], [1.587, 9.316, 19.171], [2.155, 9.333, 21.81], [3.522, 2.414, 18.059], [3.521, 8.33, 19.284], [6.468, 9.258, 12.701], [6.065, 7.488, 19.983], [2.476, 4.428, 16.211], [6.308, 3.913, 19.766], [0.072, 9.028, 17.691], [8.606, 2.367, 15.054], [6.381, 2.101, 18.803], [1.041, 0.583, 22.099], [8.878, 2.334, 23.2], [10.173, 4.089, 23.569], [10.127, 2.34, 21.614], [8.97, 4.248, 19.125], [7.733, 7.583, 23.624], [1.042, 7.584, 22.096], [8.878, 9.333, 23.199], [2.482, 7.582, 23.622], [10.126, 9.342, 21.613], [10.126, 5.842, 21.613], [5.64, 9.264, 19.077], [9.731, 7.105, 15.764], [8.701, 6.746, 18.756], [4.278, 6.48, 19.661], [2.155, 5.832, 21.81], [1.034, 9.74, 15.908], [6.292, 7.583, 22.098], [5.943, 0.564, 19.97], [6.292, 0.583, 22.098], [6.798, 3.553, 17.107], [7.405, 5.832, 21.812], [10.174, 7.588, 23.569], [1.114, 5.77, 17.969], [3.628, 2.332, 23.2], [4.877, 2.339, 21.616], [4.922, 4.087, 23.571], [4.923, 0.585, 23.57], [4.876, 5.842, 21.615], [9.963, 4.582, 16.034], [3.331, 4.801, 19.537], [5.592, 6.77, 16.349], [1.047, 6.161, 16.036], [4.872, 9.803, 14.808], [5.67, 7.33, 14.453], [4.907, 5.265, 15.436], [1.903, 7.856, 15.816], [7.22, 0.341, 12.362], [4.457, 2.736, 15.34], [9.855, 0.569, 15.953], [6.764, 1.037, 15.384], [6.322, 5.801, 13.554], [7.548, 9.316, 18.557], [7.876, 9.53, 15.81], [2.477, 10.104, 17.465], [6.396, 1.821, 12.799], [7.645, 8.016, 11.579], [6.091, 9.929, 16.115], [8.673, 5.689, 15.609], [3.551, 1.155, 16.626]]}, "structure_after_r2SCAN": {"cell_angstrom": [10.5, 10.5, 29.0], "elements": "O Si O Si O O O Si Si Si Si O O O O O O O Si O O O O O O O O Si Si O O O Si Si Si Si O O O O O Si O Si Si O O Si O O O Si Si Si O O Si O O O O O O O O O O Si Si O O Si O O O Hf Hf O O O O Hf Hf O O Hf O O O Hf Hf O Hf O O O O O O Hf Hf Hf O Hf Hf O O O O O O O O O Hf Hf Hf O O O O Hf Hf O O O Hf O O Hf O Hf Hf O Hf O O O O Hf O O O O O O Al Zr O O O O Al O O O Al O O O O Al Al Al Zr", "tags": "000111001000100001110011001000101100001100001110000111111100111110111110122111221122221221111121112222111211111111122221222222111121212122122222111111111111111111111", "positions_angstrom": [[5.39, 8.342, 6.007], [2.246, 3.444, 6.091], [2.34, 6.485, 8.075], [3.504, 8.908, 11.109], [8.892, 2.291, 9.73], [6.853, 6.593, 12.171], [1.194, 2.421, 5.373], [0.856, 8.887, 6.589], [8.289, 3.821, 9.968], [4.861, 2.137, 6.705], [2.404, 6.354, 6.446], [0.125, 1.775, 7.698], [7.742, 0.166, 10.699], [1.341, 10.381, 6.152], [5.27, 7.155, 8.322], [6.27, 3.005, 6.717], [5.158, 4.375, 8.566], [1.256, 4.707, 11.572], [1.711, 1.003, 11.233], [0.541, 3.452, 13.809], [3.773, 2.955, 5.798], [7.704, 4.504, 8.601], [9.148, 8.597, 12.038], [7.31, 6.45, 16.479], [3.962, 6.274, 6.077], [1.108, 8.76, 8.187], [2.421, 7.979, 10.36], [6.443, 4.4, 7.57], [5.823, 9.786, 6.62], [7.312, 9.922, 6.032], [7.041, 3.681, 10.985], [1.628, 7.661, 5.851], [8.334, 0.613, 15.052], [3.683, 4.228, 14.978], [0.986, 2.712, 8.678], [5.941, 8.342, 9.178], [6.418, 5.698, 6.578], [5.719, 9.681, 8.249], [2.905, 10.413, 11.189], [0.392, 9.432, 13.909], [4.353, 1.982, 8.256], [0.433, 1.247, 6.195], [5.031, 0.62, 6.147], [8.786, 10.09, 6.584], [9.95, 9.81, 12.683], [4.907, 8.756, 10.375], [3.833, 8.44, 12.649], [1.553, 7.498, 9.088], [9.752, 8.802, 6.321], [9.444, 0.815, 5.732], [1.853, 4.984, 5.756], [1.709, 3.666, 12.744], [0.179, 5.102, 10.418], [5.127, 8.76, 13.575], [0.302, 0.285, 11.68], [2.154, 2.198, 12.241], [5.875, 3.114, 11.893], [4.708, 2.805, 10.802], [0.121, 3.906, 9.325], [8.699, 10.322, 8.2], [7.344, 8.038, 9.826], [5.476, 8.476, 16.89], [2.935, 4.407, 13.546], [0.406, 6.564, 9.782], [1.581, 1.736, 9.808], [2.088, 3.343, 7.69], [9.141, 4.908, 10.865], [7.998, 0.961, 9.326], [5.254, 2.8, 9.265], [6.598, 1.826, 9.088], [5.554, 4.143, 13.095], [5.295, 6.881, 6.72], [5.155, 5.978, 17.787], [7.565, 0.599, 23.405], [7.237, 9.349, 21.592], [7.119, 5.18, 18.284], [6.569, 3.121, 14.948], [0.756, 7.581, 19.758], [10.006, 0.604, 23.354], [4.708, 9.356, 21.395], [8.642, 0.257, 13.385], [2.095, 3.893, 18.123], [0.874, 4.099, 21.88], [2.314, 4.098, 23.407], [4.755, 7.604, 23.354], [8.71, 5.849, 22.98], [7.491, 4.925, 14.398], [7.565, 4.099, 23.409], [1.987, 2.349, 21.592], [9.867, 2.334, 19.245], [8.579, 8.321, 17.233], [0.448, 2.642, 17.533], [-0.023, 2.63, 15.51], [8.107, 1.712, 18.643], [2.315, 0.598, 23.406], [1.736, 1.223, 15.361], [5.306, 0.51, 17.312], [0.711, 0.616, 19.659], [7.237, 2.351, 21.593], [3.459, 5.849, 22.981], [3.46, 9.348, 22.98], [6.124, 4.101, 21.882], [0.72, 3.988, 19.742], [10.188, 5.833, 19.333], [1.468, 9.332, 19.006], [1.987, 9.349, 21.592], [3.456, 2.429, 17.849], [3.398, 8.338, 19.077], [6.412, 9.275, 12.64], [5.932, 7.478, 19.77], [2.443, 4.455, 16.056], [6.169, 3.959, 19.576], [-0.025, 9.044, 17.526], [8.55, 2.378, 14.867], [6.22, 2.132, 18.621], [0.874, 0.599, 21.881], [8.711, 2.35, 22.982], [10.006, 4.105, 23.351], [9.96, 2.356, 21.396], [8.85, 4.26, 18.935], [7.565, 7.599, 23.406], [0.875, 7.6, 21.878], [8.71, 9.349, 22.981], [2.314, 7.598, 23.404], [9.959, 9.358, 21.395], [9.958, 5.858, 21.395], [5.535, 9.285, 18.907], [9.662, 7.127, 15.61], [8.596, 6.758, 18.589], [4.14, 6.49, 19.44], [1.987, 5.848, 21.592], [0.963, 9.764, 15.779], [6.124, 7.599, 21.88], [5.82, 0.586, 19.78], [6.124, 0.599, 21.88], [6.699, 3.573, 16.944], [7.237, 5.848, 21.594], [10.006, 7.604, 23.351], [1.028, 5.768, 17.78], [3.46, 2.348, 22.982], [4.709, 2.355, 21.398], [4.755, 4.103, 23.353], [4.756, 0.601, 23.352], [4.708, 5.858, 21.397], [9.884, 4.606, 15.872], [3.206, 4.805, 19.346], [5.508, 6.813, 16.204], [0.978, 6.183, 15.86], [4.797, 9.877, 14.703], [5.618, 7.396, 14.379], [4.864, 5.312, 15.231], [1.841, 7.878, 15.699], [7.167, 0.342, 12.293], [4.408, 2.76, 15.198], [9.79, 0.59, 15.825], [6.733, 1.053, 15.299], [6.188, 5.81, 13.498], [7.448, 9.335, 18.395], [7.81, 9.527, 15.652], [2.379, 10.15, 17.322], [6.353, 1.821, 12.758], [7.576, 7.991, 11.55], [6.04, 9.963, 15.999], [8.604, 5.721, 15.451], [3.482, 1.15, 16.423]]}, "run_times": ["melt and quench of 2 cells with the learned potential PET-MAD, 64 runs (165 atoms): 2,112 to 6,407 s each on 4 vCPUs (AMD EPYC, Intel Xeon).", "r²SCAN relaxation, 128 runs (165 atoms): 99 to 1,020 s each on 16 vCPUs (AMD EPYC, Intel Xeon).", "HSE06 single point, 3 runs (165 atoms): 383 to 416 s each on 16 vCPUs (AMD EPYC)."]}